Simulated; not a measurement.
{"formula": "K2(HCO3)F·H2O", "space_group": "P2_1/m", "property": "band gap under pressure", "method": {"name": "r²SCAN, from cells of slightly less and more volume with the shape and atoms relaxed, at 0 K", "program": "dft", "known_error": "In our tests of r²SCAN on nine mostly stiff crystals without moments, the gap's dE/d ln V was on average 1.0 eV from the measured one and its dE/dP 7 meV per GPa, though a soft crystal's error per GPa can be many times that."}, "notes": ["The remaining notes are on the crystal's structure and ground state.", "The gap in r²SCAN is typically 20 to 30% too narrow, by our tests."], "values": {"gap_slope_with_pressure_meV_per_GPa": 156, "gap_slope_with_log_volume_eV": -4.29, "least_direct_gap_slope_with_log_volume_eV": -4.29, "hydrostatic_bulk_modulus_GPa": 27.5}, "structure": {"cell": {"a": 5.431, "b": 7.152, "c": 7.443, "beta": 105.36}, "sites": [["K", "4f", 0.2048, 0.0033, 0.2657], ["H", "2e", 0.2881, 0.25, 0.8562], ["H", "2e", 0.291, 0.25, 0.6465], ["H", "2e", 0.6881, 0.25, 0.3901], ["C", "2e", 0.6902, 0.25, 0.1292], ["O", "2e", 0.1764, 0.25, 0.7279], ["O", "2e", 0.4503, 0.25, 0.0876], ["O", "2e", 0.8166, 0.25, 0.3141], ["O", "2e", 0.8313, 0.25, 0.0203], ["F", "2e", 0.5022, 0.25, 0.5103]], "relaxed_in": "r²SCAN", "starting_structure": "a measured one from the Crystallography Open Database"}, "ground_state": {"method": "r²SCAN", "program": "dft", "energy_above_hull_meV_per_atom": 0, "band_gap_eV": 5.58, "magnetic_order": "none"}, "notes_on_the_results": {"notes": ["With 2% less and more volume (steps of 0.02 in ln V), and the shape and atoms relaxed, the pressure changes by +0.58 and −0.52 GPa, which is a bulk modulus of 27.5 GPa. Each 1% of volume changes a by 0.19%, b by 0.52% and c by 0.25%, and the angles too.", "The r²SCAN gap changes by +87 meV when squeezed and by −85 meV when stretched, so dE/d ln V is −4.29 eV and dE/dP is 156.2 meV per GPa.", "The gap stays direct, so the least direct gap has nearly the same slope."]}, "run_times": {"this_property": ["r²SCAN relaxation in a fixed cell, 9 runs (22 atoms, 144 k-points): from 9 s (2 steps) to 25 s (6 steps) on 16 vCPUs (AMD EPYC), summing to 2.8 min.", "r²SCAN single point with band energies, 3 runs (22 atoms, 36 k-points): from 7 s (bands at 64 k-points) to 10 s (bands at 56 k-points) on 16 vCPUs (AMD EPYC), summing to 25 s.", "Together these used 51 vCPU-minutes."]}}